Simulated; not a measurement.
{"formula": "WOF3", "space_group": "P2_12_12_1", "property": "surface energy and band edges", "of": {"face": "(1 0 0)", "termination": "F (out of OF), with F at 0.73 Å, F at 1.08 Å, W at 1.63 Å, O (out of OF) at 2.33 Å, OF at 2.52 Å, W at 3.18 Å, F at 3.28 Å, F at 3.63 Å, F at 3.73 Å, F at 4.08 Å, W at 4.18 Å, OF at 4.84 Å and OF at 5.07 Å beneath it as cut"}, "method": {"name": "r²SCAN+U (U = 3 eV on W) on a slab, with HSE06 for the band edges that are marked so", "program": "dft", "known_error": "Magnets with a gap are untested, and on ten faces of other crystals ionisation energies were on average 0.8 eV too low in r²SCAN and 0.4 eV off in HSE06, and up to 1.7 and 1.1 too low. No slab in those tests had a U."}, "notes": ["Those differ slightly, which adds to the error of any difference between the runs, and can by itself fail a check.", "The slab was started in the crystal's magnetic order, and no other was tried at the face.", "The band edges are the crystal's own, and leave out the face's states in the gap.", "The moments are sizes, for each element's outermost atoms, however deep those lie. Each is within a sphere whose radius is about 0.4 of its atom's shortest bond, so a change in that bond at the face changes the value by that alone.", "The cut isn't flat, but goes round some atoms.", "The cut breaks 3.9 W–F (2.10 Å) bonds per nm², for the two new faces together.", "In the slab's middle, the orbitals that have a U started from the crystal's own filling. Near its faces they went on from a thinner slab's, which had started from that too. The free atoms were slightly shaken. The outer ions' other fillings weren't searched, and one may lie lower.", "The slab is bare and stoichiometric. A learned potential (PET-OMat) chose its cut and starting positions, from which r²SCAN+U relaxed it, with its middle held. A reconstruction may have been missed.", "The values leave out spin–orbit coupling.", "The remaining notes are on the crystal's structure and ground state.", "The gap in r²SCAN+U may be too narrow, but a U on Mo or W can also open a gap in a crystal that is really a metal.", "The magnetic orders were compared without spin–orbit coupling, which is strong on W, and can change which is lowest.", "r²SCAN+U can choose the wrong magnetic order, or give one to a crystal that really has none.", "A U can give moments to a compound with one d electron that really has none, as it does the metal SrVO₃, and VO₂, whose ions really pair."], "caution": "Some of these results are doubtful; see the notes after them.", "values": {"surface_energy_J_per_m2": 0.34, "ionisation_energy_eV": 8.22, "electron_affinity_eV": 6.87, "ionisation_energy_hse06_eV": 8.1, "electron_affinity_hse06_eV": 6.92, "gap_at_face_eV": 0.56, "filled_surface_states_above_valence_top_eV": 0.79, "tensile_surface_stress_averaged_over_directions_N_per_m": -0.1, "outer_atoms_move_out_from_slab_middle_A": {"F": 0.21}, "moment_within_spheres_of_topmost_atoms_μB": {"W": 0.43}, "their_moment_within_spheres_in_the_crystal_μB": {"W": 0.42}}, "structure": {"cell": {"a": 5.103, "b": 5.555, "c": 9.226}, "sites": [["W", "4a", 0.1521, 0.1272, 0.1424], ["O", "4a", 0.0152, 0.3785, 0.2418], ["F", "4a", 0.0286, 0.8982, 0.7407], ["F", "4a", 0.1712, 0.6448, 0.4978], ["F", "4a", 0.2394, 0.1052, 0.5097]], "relaxed_in": "r²SCAN+U (U = 3 eV on W)", "starting_structure": "a calculated one from the Materials Project", "slab": {"atoms": 60, "thickness_A": 15.3, "surface_cell": {"a": 5.56, "b": 9.23, "gamma": 90.0}}}, "ground_state": {"method": "r²SCAN+U", "program": "dft", "energy_above_hull_meV_per_atom": 0, "magnetic_order": "antiferromagnetic"}, "notes_on_the_results": {"notes": ["Relaxing moves F atoms by up to 1.8 Å, so the values are of a face that has rearranged, and may no longer end as it was cut.", "In HSE06 the crystal and the slab may have their open shells in different states, so its band edges are less sure."]}, "run_times": {"this_property": ["The learned potential PET-OMat, first guess at the structure, which DFT may not use (20 atoms): 8 s on 4 vCPUs (AMD EPYC).", "The learned potential PET-OMat, screening and relaxations of candidate slabs, 4 runs: from 1.9 min (at most 96 atoms, 1 face) to 9.3 min (at most 96 atoms, 11 faces) on 16 vCPUs, summing to 22 min.", "r²SCAN+U relaxation in a fixed cell, 15 runs (spin-polarised): from 18 s (20 atoms, 48 k-points, 7 steps) to 11 min (100 atoms, 12 k-points, cell with vacuum, 10 steps) on 16 vCPUs, summing to 41 min.", "r²SCAN+U single point, 2 runs (20 atoms, 48 k-points, spin-polarised): 73 to 76 s each on 4 vCPUs (Intel Xeon).", "r²SCAN+U single point, 17 runs (spin-polarised): from 14 s (20 atoms, 60 k-points) to 2.9 min (100 atoms, 18 k-points, cell with vacuum) on 16 vCPUs (AMD EPYC), summing to 15 min.", "r²SCAN+U single point with band energies, 4 runs (spin-polarised, cell with vacuum): from 94 s (60 atoms, 16 k-points, bands at 38 k-points) to 5.0 min (100 atoms, 18 k-points, bands at 22 k-points) on 16 vCPUs (AMD EPYC), summing to 13 min.", "r²SCAN+U single point with band energies (20 atoms, 32 k-points, bands at 1 k-point, spin-polarised): 53 s on 4 vCPUs (Intel Xeon).", "HSE06 single point (20 atoms, 32 k-points, spin-polarised): 66 s on 16 vCPUs (AMD EPYC).", "PBEsol+U single point, 2 runs (20 atoms, 12 k-points, spin-polarised): 13 s each on 4 vCPUs (AMD EPYC).", "PBEsol+U search for the lowest filling of the orbitals (20 atoms, 12 k-points, spin-polarised, light settings): 71 s on 4 vCPUs (AMD EPYC).", "HSE06 single point, 4 runs (spin-polarised): from 2.5 min (20 atoms, 32 k-points) to 31 min (40 atoms, 6 k-points, cell with vacuum) on 16 vCPUs (AMD EPYC), summing to 83 min.", "HSE06 single point, unfinished (60 atoms, 6 k-points, spin-polarised, cell with vacuum): 5.0 h on 16 vCPUs (AMD EPYC).", "Together these used 127 vCPU-hours.", "These runs were for 5 cuts of its faces together."]}}